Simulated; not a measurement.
{"formula": "TlCdCl3", "space_group": "Pnma", "property": "dielectric response", "method": {"name": "r²SCAN perturbation theory for the field, and r²SCAN+rVV10 finite displacements for the vibrations, at 0 K", "program": "dft", "known_error": "In our tests against measurements, in r²SCAN, electronic permittivities of main-group and closed-shell compounds were typically 4% too high (65 crystals), and static ones under 20 were 4% off (85, mostly measured at room temperature)."}, "notes": ["The indices and the reflectance, at normal incidence, hold well below the gap and above the vibrations, and the polarisability is by Clausius and Mossotti's relation. A single permittivity is a mean over directions, and the single index and the reflectance follow from the mean electronic permittivity. The principal indices are listed lowest first, and the birefringence is their spread.", "Tensors have x along a and y in the plane of a and b, and a Born tensor is that of the atom at its site's listed position, with a row for each direction of the field. An element's sites are numbered in the structure's order.", "The listed frequencies are harmonic, at Γ and transverse, with each degenerate set given once. Stability away from Γ wasn't calculated.", "The values leave out spin–orbit coupling.", "The remaining notes are on the crystal's structure and ground state.", "Without spin–orbit coupling, the gap in r²SCAN+rVV10 of a halide of Tl or Pb is typically about 10% too narrow.", "With spin–orbit coupling a gap in r²SCAN+rVV10 is usually too narrow, so it needn't be nearer the real one than the gap without."], "structure": {"cell": {"a": 8.857, "b": 3.942, "c": 14.735}, "sites": [["Tl", "4c", 0.0702, 0.25, 0.176], ["Cd", "4c", 0.3323, 0.25, 0.9431], ["Cl", "4c", 0.2096, 0.25, 0.7876], ["Cl", "4c", 0.3341, 0.25, 0.5048], ["Cl", "4c", 0.4751, 0.25, 0.103]], "relaxed_in": "r²SCAN+rVV10", "starting_structure": "a calculated one from the Materials Project"}, "values": {"static_permittivity": 12.5, "electronic_permittivity": 3.93, "ionic_permittivity": 8.62, "refractive_index": 1.98, "principal_refractive_indices": [1.976, 1.978, 1.993], "birefringence": 0.017, "reflectance_below_the_gap": 0.108, "electronic_polarisability_Å3_per_formula_unit": 15.2, "static_permittivity_tensor": [[14.4, 0, 0], [0, 12.1, 0], [0, 0, 11.2]], "electronic_permittivity_tensor": [[3.91, 0, 0], [0, 3.97, 0], [0, 0, 3.9]], "born_charges_e": [{"site": "Tl", "mean": 1.94, "tensor": [[2.09, 0, 0.11], [0, 1.76, 0], [0.19, 0, 1.98]]}, {"site": "Cd", "mean": 2.45, "tensor": [[2.32, 0, 0.21], [0, 2.69, 0], [0.12, 0, 2.34]]}, {"site": "Cl1", "mean": -1.58, "tensor": [[-1.81, 0, 0.25], [0, -1.45, 0], [0.18, 0, -1.48]]}, {"site": "Cl2", "mean": -1.48, "tensor": [[-1.26, 0, -0.24], [0, -1.73, 0], [-0.24, 0, -1.45]]}, {"site": "Cl3", "mean": -1.34, "tensor": [[-1.35, 0, -0.22], [0, -1.27, 0], [-0.12, 0, -1.39]]}], "infrared_active_frequencies_cm-1": [31, 39, 40, 46, 55, 57, 61, 97, 100, 101, 119, 125, 136, 155, 170, 174, 183, 183, 209, 227, 232, 241], "permittivity_that_each_adds": [0.05, 0.37, 0.46, 0.78, 0.24, 0.11, 0.88, 1.73, 0.69, 1.28, 0.54, 0.03, 0.0, 0.06, 0.58, 0.23, 0.14, 0.26, 0.19, 0.0, 0.02, 0.0], "other_optical_frequencies_cm-1": [26, 27, 30, 35, 35, 38, 41, 56, 59, 60, 60, 66, 86, 92, 99, 101, 107, 109, 110, 116, 125, 133, 134, 144, 162, 170, 178, 191, 191, 195, 201, 220, 222, 240, 245], "highest_polar_longitudinal_frequency_cm-1": 244}, "ground_state": {"method": "r²SCAN+rVV10", "program": "dft", "energy_above_hull_meV_per_atom": 0, "magnetic_order": "none"}, "notes_on_the_results": {"notes": ["Of the 8.62 that the ions add to the mean permittivity, 1.73 comes from the vibration at 97 cm⁻¹ (kinetic energy 86% Cl), 1.28 from that at 101 cm⁻¹ (94% Cl) and 0.88 from that at 61 cm⁻¹ (72% Tl, 18% Cl and 10% Cd). The lowest vibration that adds 0.1 or more is at 39 cm⁻¹ (47% Tl, 37% Cd and 16% Cl), and adds 0.37. The polar vibrations' mean frequency, weighted by what each adds and taken over inverse squares, is 71 cm⁻¹.", "The lowest optical vibration's kinetic energy is 93% Tl, and the highest one's 83% Cl and 17% Cd.", "The structure's symmetry forbids piezoelectricity."]}, "run_times": {"this_property": ["r²SCAN+rVV10 finite-difference Γ-point phonons with their ground state (20 atoms, 20 k-points): 77 s on 16 vCPUs (AMD EPYC).", "r²SCAN DFPT permittivity and Born charges with their ground state (20 atoms, 20 k-points, further k-points of its own for the field's response): 27 s on 16 vCPUs (Intel Xeon).", "Together these used 28 vCPU-minutes."]}}